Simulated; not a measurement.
{"formula": "SrGaC", "space_group": "C2/m", "property": "relaxed structure and formation energy", "method": {"name": "r²SCAN", "program": "dft", "known_error": "On alloys and other crystals with few anions or none in our tests, it missed measured formation enthalpies by 0.05 eV per atom and volumes by 1.5% on average. Its competing phases and elements may have used any of our builds. Put on one zero, their energies agreed within 0.13 meV per atom in nine of ten, but about one magnetic run in fifty ended in another state."}, "notes": ["A learned potential took the relaxation's first steps, and DFT finished it. No distortion of lower symmetry was looked for, except any that an order of spins or orbitals brings, so the crystal may be unstable against one.", "The hull is built from a list of measured and predicted phases of these elements, in the same method. Most of those were relaxed by a learned potential and then loosely by DFT, which in a few left the potential's cell as it was.", "The states at the Fermi level are averaged over about 0.1 eV.", "Our list of phases has no other structure of this formula, so none was compared."], "structure": {"cell": {"a": 7.546, "b": 4.212, "c": 8.61, "beta": 102.4}, "sites": [["Sr", "4i", 0.0737, 0, 0.2906], ["Ga", "4i", 0.3336, 0, 0.9967], ["C", "4i", 0.4204, 0, 0.4586]], "relaxed_in": "r²SCAN", "before_relaxation": {"source": "a calculated one from the Alexandria database", "space_group": "C2/m", "cell": {"a": 7.622, "b": 4.237, "c": 8.651, "beta": 102.75}, "sites": [["Sr", "4i", 0.0761, 0, 0.2937], ["Ga", "4i", 0.3338, 0, 0.9963], ["C", "4i", 0.4199, 0, 0.4587]]}}, "values": {"formation_energy_eV_per_atom": -0.348, "energy_above_hull_meV_per_atom": 37, "cohesive_energy_eV_per_atom": 4.43, "band_gap_eV": 0.0, "states_at_fermi_level_per_eV_per_atom": 0.24, "unenhanced_sommerfeld_coefficient_mJ_per_K2_per_mol_of_atoms": 0.56, "density_g_per_cm3": 4.21, "volume_Å3_per_atom": 22.27, "magnetic_order": "none", "dimensions_of_bonding": 3, "is_polar": false, "nearest_neighbours_Å": {"C–C": 1.26, "Ga–Ga": 2.46, "Sr–C": 2.7}, "neighbours": {"Sr": "5 C (1 at 2.70, 2 at 2.93 and 2 at 3.01 Å) and 6 Ga at 3.43 to 3.52 Å", "Ga": "3 Ga (2 at 2.46 and 1 at 2.50 Å) and 6 Sr at 3.43 to 3.52 Å", "C": "1 C at 1.26 Å and 5 Sr (1 at 2.70, 2 at 2.93 and 2 at 3.01 Å)"}, "shortest_distances_of_other_pairs_Å": {"Sr–Sr": 4.0}, "lowest_mixture_of_other_formulas": [{"formula": "SrGa2", "space_group": "P6/mmm", "share_of_atoms": 0.444, "formation_energy_eV_per_atom": -0.602, "structure_is_from": "the Materials Project"}, {"formula": "Sr2C3", "space_group": "C2/m", "share_of_atoms": 0.37, "formation_energy_eV_per_atom": -0.172, "structure_is_from": "our own calculations"}, {"formula": "SrGaC3", "space_group": "P6/mmm", "share_of_atoms": 0.185, "formation_energy_eV_per_atom": -0.289, "structure_is_from": "our own calculations"}], "energy_above_that_mixture_meV_per_atom": 37}, "notes_on_the_results": {"notes": ["Through its 5 C, Sr shares a face with 1 Sr, edges with 6 Sr, and corners with 4 Sr (Sr–C–Sr 100°). That count leaves out Ga.", "The formation energy is relative to fcc Sr (ferromagnetic in r²SCAN, unlike the real metal; the moments lower that metal by about 8 meV per Sr atom), α-Ga and graphite.", "No moments survive from a start with parallel spins.", "Its electrons could fill whole bands, but these overlap the next by at least 1.25 eV."]}, "run_times": {"relaxation_and_ground_state": ["The learned potential PET-MAD, first guess at the structure, which DFT may not use (6 atoms): 11 s on 4 vCPUs (AMD EPYC).", "r²SCAN single point, 4 runs (6 atoms): from 14 s (288 k-points, light settings) to 35 s (720 k-points) on 4 vCPUs, summing to 88 s.", "r²SCAN relaxation (6 atoms, 288 k-points, 5 steps): 6 s on 16 vCPUs (AMD EPYC).", "r²SCAN single point with band energies (6 atoms, 384 k-points, bands at 432 k-points): 7 s on 16 vCPUs (AMD EPYC).", "Together these used 10 vCPU-minutes."]}}